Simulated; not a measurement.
{"material": "5 layers of WS₂, stacked as AbA BcB AbA BcB CaC", "series": ["5 layers of WS₂: the stacking changes"], "method": "Plane-wave PAW DFT in VASP, with static nuclei and a dipole correction, for a free-standing stack. It's relaxed in r²SCAN+rVV10 at 380 eV and 12×12 k-points, and again in each of rev-vdW-DF2, optB86b-vdW and LDA, on that method's own lattice. The lattice is the lone layer's. HSE06-D3(BJ) gives single points on the r²SCAN+rVV10 structures, at 350 eV and 6×6 k-points. Levels are generalised Kohn–Sham ones, on the mesh and the lines of symmetry, or for HSE06 on its mesh and at the main method's edges and valleys. Spin–orbit coupling is left out unless it's named, and starts with spin were tried in r²SCAN+rVV10. Each layer's type of structure is assumed, and it may never have been made in that form. The stacking is chosen, and keeps its threefold symmetry. It needn't be the lowest. The FFT grids are set by hand, so that compared runs share them, and VASP warns wherever one is under its accurate size.", "definitions": "A stacking's letters are its planes' sites from the bottom, with capitals for the anions and a space between layers. Two layers are parallel if the sites run the same way from the first plane of each to its second. The binding energy is against the layers alone on the same lattice, per area of one interface, and a spacing is between the facing planes of atoms. The potential's step is the electrostatic potential in the vacuum above less that below, and so is positive where the dipole points up. An electron's vacuum level is that much higher below than above. The polarisation is the dipole per area, which is ε₀ times the step. The moved electrons are those that cross the middle of a gap as the layers are put together.", "known_errors": ["Against measurements, r²SCAN+rVV10's mean absolute error, as a share of their mean, is 16% for the steps of BN's and four dichalcogenides' parallel stacks of 2 to 6 layers (chiefly Wang et al., arXiv:2108.07659, and Cao et al., arXiv:2407.20303; 14 values, mostly too low; 18% in changes between like cases, with 13 of 16 the right way; mark met); 0.3% for hexagonal layers' lattice constants, against their bulk crystals' (11 values, mostly too high; 2.2% in changes between like cases, with 53 of 53 the right way; mark met); 1.6% for the distances between layers' middles, against their bulk crystals' (13 values, mostly too high; 3.4% in changes between like cases, with 67 of 67 the right way; mark met). The marks are our own, and were set beforehand.", "r²SCAN+rVV10's steps are 10% off measured ones in bilayers and 20% in thicker stacks, for BN and dichalcogenides. It puts MoS₂'s above those of WS₂, MoSe₂ and WSe₂, where the one study of all four puts it lowest.", "The LDA has no long-range dispersion. Its binding energies in an early sample of bilayers differ from r²SCAN+rVV10's by 34% (144 cases, mostly below, and 50% at worst).", "Band edges and gaps weren't checked against measurements. These methods' gaps, HSE06's included, are usually under a free layer's quasiparticle gap."], "layers": [{"layer": "WS₂", "structure": "trigonal prismatic (H)", "r²SCAN+rVV10": {"own_lattice_constant_A": 3.173, "strain_percent": 0.0, "size_of_its_own_step_V": 0.0}}], "each_layer_against_the_one_below": ["parallel", "parallel", "parallel", "parallel"], "lattice_constant_A": {"r²SCAN+rVV10": 3.173, "rev-vdW-DF2": 3.17, "optB86b-vdW": 3.168, "LDA": 3.131}, "binding_energy_meV_per_A2": {"r²SCAN+rVV10": 22.31, "LDA": 12.1}, "spacings_from_the_bottom_A": {"r²SCAN+rVV10": [3.129, 3.12, 3.12, 3.128], "rev-vdW-DF2": [3.051, 3.05, 3.05, 3.051], "optB86b-vdW": [3.067, 3.066, 3.066, 3.067], "LDA": [2.936, 2.944, 2.944, 2.937]}, "potential's_step_mV": {"r²SCAN+rVV10": -108.2, "rev-vdW-DF2": -122.1, "optB86b-vdW": -114.9, "LDA": -159.3, "HSE06-D3(BJ)": -96.9}, "methods_agree_on_its_sign": "yes", "polarisation_pC_per_m": {"r²SCAN+rVV10": -0.958, "rev-vdW-DF2": -1.081, "optB86b-vdW": -1.017, "LDA": -1.41, "HSE06-D3(BJ)": -0.858}, "rise_of_the_mean_potential_at_the_atoms_from_each_layer_to_the_next_mV": {"r²SCAN+rVV10": [-46.0, 54.7, -55.2, -60.9], "rev-vdW-DF2": [-51.4, 60.0, -60.9, -68.9], "rev-vdW-DF2 with spin–orbit coupling": [-50.7, 59.3, -60.3, -68.5], "optB86b-vdW": [-48.8, 56.4, -57.3, -64.3], "LDA": [-65.6, 76.5, -77.7, -91.0], "HSE06": [-41.2, 48.9, -49.4, -54.7]}, "electrons_moved_up_across_each_gap_1e12_per_cm2": {"r²SCAN+rVV10": [1.66, -1.73, 1.72, 1.71]}, "gap_eV": {"r²SCAN+rVV10": 1.256, "rev-vdW-DF2": 1.081, "rev-vdW-DF2 with spin–orbit coupling": 0.951, "optB86b-vdW": 1.112, "LDA": 0.959, "HSE06": 1.684}, "valence_and_conduction_edges_against_the_vacuum_above_eV": {"r²SCAN+rVV10": [-5.39, -4.134], "rev-vdW-DF2": [-5.436, -4.355], "rev-vdW-DF2 with spin–orbit coupling": [-5.43, -4.479], "optB86b-vdW": [-5.401, -4.289], "LDA": [-5.378, -4.419], "HSE06": [-5.586, -3.902]}, "their_places": {"r²SCAN+rVV10": ["Γ, with 4%, 22%, 33%, 31% and 10% on the layers from the bottom", "0.53 of the way from Γ to K, with 11%, 24%, 40%, 20% and 5% on the layers from the bottom"], "rev-vdW-DF2 with spin–orbit coupling": ["Γ, with 4%, 21%, 32%, 32% and 10% on the layers from the bottom", "0.53 of the way from Γ to K, with 12%, 23%, 41%, 20% and 4% on the layers from the bottom"], "HSE06": ["Γ, with 5%, 23%, 33%, 30% and 9% on the layers from the bottom", "K, with 0%, 0%, 100%, 0% and 0% on the layers from the bottom"]}, "r²SCAN+rVV10_structure": {"cell_A": [[2.7482, -1.5867, 0.0], [2.7482, 1.5867, 0.0], [0.0, 0.0, 43.0]], "fractional_positions": {"S": "0.0000 0.0000 0.1727; 0.0000 0.0000 0.2455; 0.3333 0.3333 0.3183; 0.3333 0.3333 0.3911; 0.0000 0.0000 0.4636; 0.0000 0.0000 0.5364; 0.3333 0.3333 0.6090; 0.3333 0.3333 0.6817; 0.6667 0.6667 0.7545; 0.6667 0.6667 0.8273", "W": "0.3333 0.3333 0.2091; 0.6667 0.6667 0.3547; 0.3333 0.3333 0.5000; 0.6667 0.6667 0.6453; 0.0000 0.0000 0.7909"}}, "run_times": ["r²SCAN+rVV10 relaxation in VASP, 3 runs (3 atoms): 62 to 98 s each on 8 vCPUs (AMD EPYC).", "r²SCAN+rVV10 relaxation in VASP (15 atoms): 794 s on 16 vCPUs (AMD EPYC).", "r²SCAN+rVV10 single point and bands in VASP (15 atoms): 319 s on 32 vCPUs (AMD EPYC).", "rev-vdW-DF2 relaxation in VASP, 3 runs (3 to 15 atoms): 80 to 341 s each on 8 vCPUs (AMD EPYC).", "rev-vdW-DF2 single point and bands in VASP (15 atoms): 271 s on 16 vCPUs (Intel Xeon).", "rev-vdW-DF2 single point and bands with spin–orbit coupling in VASP (15 atoms): 839 s on 32 vCPUs (AMD EPYC).", "optB86b-vdW relaxation in VASP, 3 runs (3 to 15 atoms): 68 to 587 s each on 8 vCPUs (AMD EPYC).", "optB86b-vdW single point and bands in VASP (15 atoms): 399 s on 16 vCPUs (AMD EPYC).", "LDA relaxation in VASP, 3 runs (3 to 15 atoms): 35 to 589 s each on 8 vCPUs (AMD EPYC).", "LDA single point and bands in VASP (15 atoms): 233 s on 16 vCPUs (AMD EPYC).", "r²SCAN+rVV10 single points with spin in VASP (15 atoms): 1,507 s on 16 vCPUs (AMD EPYC).", "r²SCAN+rVV10 single points of the layers, together and alone, in VASP (15 atoms): 363 s on 16 vCPUs (AMD EPYC).", "HSE06-D3(BJ) single point in VASP (15 atoms): 1,630 s on 32 vCPUs (AMD EPYC)."]}